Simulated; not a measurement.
{"material": "amorphous Ge₃₂Sb₁₁Te₅₇", "family": "selector and phase-change alloys", "design": {"base": "Te", "second": "Sb", "second_percent": 11, "third": "Ge", "third_percent": 32, "fourth": null, "fourth_percent": 0}, "nominal_atomic_percent": {"Ge": 32.0, "Sb": 11.0, "Te": 57.0}, "method": "One cell of this glass, which learned potentials quenched from the melt and DFT then relaxed. One cell's values scatter about the glass's. The melts were cooled under a load, which was chosen to bring six trial glasses near their measured densities. So fast a quench leaves more disorder than a real glass has, and the composition may really crystallise or unmix. VASP then calculated the cells in r²SCAN+rVV10 at one k-point, without spin. A cell counts as relaxed if no force is over 0.15 eV/Å. A learned potential proposes how the ions follow a strain or a field, and directions in which it slides are pinned. That can leave one cell's modulus a fifth too high. The moduli are Voigt's averages, an upper bound. Neighbours are counted within 0.4 Å of the sum of their covalent radii but not across four-membered rings, and their means are over the atoms. The mean bond length averages each kind of bond's median. The formation energy is from the elements' crystals and molecules, whose runs had their own cutoff and k-meshes, with no correction. The electrons' responses are plain r²SCAN's. The spectrum is of independent electrons on a finer mesh, with the empty bands raised by HSE06's shift. Tauc's line is fitted where α is 100,000 to 400,000 per cm. The index is at 1550 nm, from that spectrum alone. The index leaves out the defects' absorption, below the Tauc gap or under 0.25 eV in r²SCAN. A nearly gapless cell's index can be a fifth from the others'.", "check_against_measurements": {"summary": "Against measurements on chalcogenide films and glasses, this method's mean error, and its root-mean-square error in a change, were: density 3% low and 4% (32 cases, and 1 with no value); Young's modulus 14% low and 20% (32 cases); index 7% high and 11% (18 cases); dielectric constant κ 4% high and 24% (8 cases, and 2 with no value); Tauc gap 22% low and 29% (27 cases). Over amorphous materials of all sorts, they were 1% high and 2% for 50 bond lengths, and 1% high and 13% for 53 coordination numbers. Between like materials the Tauc gap did no better than predicting no change. There were too few cases to judge dielectric constant κ. No formation energy or thermal conductivity was compared.", "properties": {"density": {"bar": "met", "least_change_taken_as_resolved": "10%"}, "Young's modulus": {"bar": "missed, with an error in a change of 20%, against a bar of 13% and 44% for predicting no change", "least_change_taken_as_resolved": "22%"}, "refractive index": {"bar": "missed, with an error in a change of 11%, against a bar of 3.5% and 22% for predicting no change", "least_change_taken_as_resolved": "13%"}, "mean bond length": {"bar": "missed, with an error in a change of 2.7% among films, against a bar of 2% and 22% for predicting no change", "least_change_taken_as_resolved": "4%"}, "mean coordination number": {"bar": "missed, with an error in a change of 13% (15% among films), against a bar of 10% and 69% for predicting no change", "least_change_taken_as_resolved": "17%"}}, "failed": {"Tauc gap, between like materials": "an error in a change of 29%, against a bar of 9% and 24% for predicting no change"}}, "atoms_in_the_cell": {"Ge": 33, "Sb": 12, "Te": 59}, "density_g_per_cm3": 5.601, "youngs_modulus_gpa": 24.386, "mean_coordination": 2.885, "mean_bond_length_angstrom": 2.783, "formation_energy_ev_per_atom": 0.047, "bulk_modulus_gpa": 20.962, "shear_modulus_gpa": 9.335, "failures": [], "structure_from_the_learned_potential": {"cubic_cell_side_angstrom": 14.914, "positions_angstrom": {"Ge": [[5.282, 2.393, 10.655], [3.263, 5.986, 4.226], [8.185, 2.243, 4.541], [5.219, 0.982, 6.857], [14.472, 6.848, 13.146], [13.428, 6.513, 1.954], [7.417, 6.447, 2.87], [5.637, 11.056, 10.736], [10.915, 3.19, 12.977], [10.846, 5.018, 5.847], [1.298, 0.56, 11.644], [0.732, 11.795, 8.823], [8.984, 11.868, 9.677], [7.416, 6.768, 5.481], [8.323, 3.444, 1.212], [2.802, 4.056, 12.182], [2.632, 12.104, 13.323], [11.09, 7.092, 14.185], [5.993, 10.22, 6.392], [4.447, 5.324, 0.464], [0.549, 7.864, 1.779], [7.45, 9.897, 3.071], [5.655, 14.481, 12.964], [1.897, 13.534, 2.326], [14.892, 14.366, 0.996], [14.562, 6.31, 5.889], [8.145, 3.373, 8.155], [13.86, 9.605, 7.014], [13.548, 3.113, 12.003], [12.438, 13.853, 11.475], [12.515, 13.399, 7.693], [3.494, 9.898, 9.955], [1.935, 14.281, 4.746]], "Sb": [[8.22, 11.347, 12.224], [6.362, 9.42, 0.442], [4.396, 5.123, 8.297], [5.369, 7.144, 12.209], [0.987, 3.019, 3.871], [3.567, 13.3, 6.798], [9.578, 13.898, 14.485], [12.525, 0.803, 3.532], [12.692, 6.781, 9.55], [12.231, 11.057, 4.231], [6.943, 13.701, 2.894], [9.159, 8.662, 11.549]], "Te": [[14.772, 11.497, 5.465], [5.975, 3.58, 6.326], [10.401, 5.648, 10.963], [12.714, 8.657, 12.545], [0.93, 2.606, 13.453], [11.726, 0.59, 13.574], [4.546, 9.755, 13.115], [4.083, 13.416, 11.186], [14.571, 0.54, 5.549], [9.132, 11.889, 2.485], [2.092, 11.132, 1.451], [10.694, 12.726, 5.891], [9.16, 1.123, 2.157], [9.788, 5.116, 2.538], [12.693, 13.315, 2.031], [6.663, 0.732, 9.204], [1.56, 14.278, 8.517], [0.578, 7.954, 8.12], [10.235, 2.371, 6.253], [12.918, 4.672, 7.636], [8.425, 9.273, 5.536], [6.484, 4.694, 10.35], [8.126, 14.669, 12.127], [8.912, 6.067, 7.576], [7.987, 7.436, 14.226], [11.592, 8.369, 1.703], [5.315, 11.429, 3.91], [4.043, 0.007, 1.652], [12.094, 8.379, 5.656], [10.152, 9.674, 8.833], [2.825, 2.697, 9.795], [4.492, 7.752, 1.757], [6.732, 12.144, 8.251], [13.956, 1.171, 10.18], [1.304, 10.699, 11.249], [1.569, 8.105, 4.172], [6.018, 4.095, 2.383], [3.449, 1.482, 4.19], [1.795, 7.612, 14.346], [10.413, 2.922, 10.329], [12.918, 11.012, 9.072], [7.428, 14.782, 5.63], [0.152, 13.521, 13.416], [4.776, 2.113, 13.25], [8.24, 3.422, 13.585], [14.816, 5.337, 10.917], [14.184, 10.127, 1.389], [14.15, 1.932, 1.471], [13.285, 4.681, 3.773], [2.071, 4.788, 1.84], [5.487, 12.868, 0.078], [1.866, 4.591, 6.196], [2.781, 10.496, 7.38], [3.133, 7.287, 10.367], [10.487, 14.095, 9.443], [13.134, 5.133, 14.679], [5.015, 7.371, 6.468], [6.846, 8.23, 10.025], [10.937, 11.728, 13.197]]}}, "structure_relaxed_by_dft": {"cubic_cell_side_angstrom": 15.001, "positions_angstrom": {"Ge": [[5.287, 2.192, 10.667], [3.304, 6.065, 4.346], [8.324, 2.302, 4.54], [5.294, 1.047, 6.921], [14.584, 6.801, 13.276], [13.504, 6.58, 1.978], [7.368, 6.407, 2.918], [5.662, 10.932, 10.607], [10.766, 3.279, 13.18], [10.883, 5.127, 5.84], [1.498, 0.848, 11.796], [0.774, 11.687, 8.918], [8.986, 12.086, 9.75], [7.345, 6.801, 5.601], [8.355, 3.447, 1.183], [3.114, 4.182, 12.031], [2.721, 12.098, 13.348], [11.148, 7.203, 14.276], [6.032, 10.265, 6.382], [4.492, 5.194, 0.5], [0.556, 7.924, 1.825], [7.395, 10.039, 3.143], [5.674, 14.42, 12.962], [1.892, 13.59, 2.348], [0.003, 14.459, 0.993], [14.628, 6.415, 5.964], [8.246, 3.356, 8.187], [13.89, 9.685, 7.101], [13.476, 3.168, 12.015], [12.597, 13.941, 11.53], [12.634, 13.401, 7.714], [3.538, 9.597, 9.832], [1.862, 14.344, 4.776]], "Sb": [[8.073, 11.458, 12.265], [6.33, 9.551, 0.416], [4.469, 5.041, 8.353], [5.549, 7.042, 12.261], [1.042, 3.061, 4.058], [3.463, 13.394, 6.819], [9.718, 13.924, 14.515], [12.655, 0.895, 3.503], [12.639, 6.962, 9.62], [12.25, 11.121, 4.239], [6.945, 13.875, 2.95], [9.18, 8.865, 11.625]], "Te": [[14.756, 11.597, 5.539], [6.123, 3.605, 6.331], [10.442, 5.792, 11.129], [12.896, 8.686, 12.696], [0.996, 3.051, 13.395], [11.764, 0.636, 13.557], [4.58, 9.616, 13.117], [4.172, 13.257, 11.194], [14.588, 0.522, 5.63], [9.114, 12.011, 2.594], [2.179, 11.178, 1.446], [10.737, 12.787, 5.933], [9.245, 1.139, 2.121], [9.854, 5.204, 2.341], [12.75, 13.477, 2.007], [6.792, 0.619, 9.21], [1.476, 14.253, 8.603], [0.583, 8.099, 8.193], [10.415, 2.431, 6.206], [12.887, 4.804, 7.726], [8.453, 9.283, 5.578], [6.535, 4.516, 10.379], [8.177, 14.843, 12.27], [8.922, 6.056, 7.644], [8.133, 7.716, 14.299], [11.673, 8.452, 1.725], [5.309, 11.634, 4.007], [4.054, 14.995, 1.67], [12.133, 8.471, 5.656], [10.164, 9.911, 8.884], [2.84, 2.635, 9.721], [4.65, 7.659, 1.75], [6.739, 12.191, 8.234], [14.106, 1.204, 10.326], [1.423, 10.566, 11.286], [1.616, 8.203, 4.184], [6.073, 4.002, 2.452], [3.45, 1.461, 4.273], [1.878, 7.546, 14.532], [10.655, 3.113, 10.468], [12.974, 11.068, 9.193], [7.512, 14.917, 5.635], [0.328, 13.708, 13.517], [4.591, 1.825, 13.217], [8.088, 3.616, 13.642], [14.682, 5.428, 10.931], [14.417, 10.247, 1.391], [14.356, 1.967, 1.473], [13.386, 4.769, 3.831], [2.169, 4.815, 2.004], [5.319, 12.918, 0.046], [1.846, 4.694, 6.332], [2.789, 10.639, 7.291], [3.108, 6.812, 10.728], [10.651, 14.225, 9.494], [13.07, 5.167, 14.808], [5.019, 7.528, 6.777], [6.932, 8.167, 10.047], [10.933, 11.782, 13.064]]}}, "run_times": ["melt and quench on a learned NEP in LAMMPS, and an anneal on PET-MAD-S 1.6, 6 runs (96 to 104 atoms): 707 to 1,125 s each on 4 vCPUs (Intel Xeon).", "r²SCAN+rVV10 relaxation in VASP, 6 runs (96 to 104 atoms): 627 to 1,550 s each on 16 vCPUs (AMD EPYC, Intel Xeon).", "r²SCAN response to a field in VASP (96 atoms): 1,140 s on 16 vCPUs (Intel Xeon).", "r²SCAN+rVV10 force constants in VASP (96 atoms): 793 s on 16 vCPUs (AMD EPYC).", "r²SCAN+rVV10 elastic constants in VASP, 6 runs (96 to 104 atoms): 1,178 to 2,056 s each on 16 vCPUs (AMD EPYC, Intel Xeon).", "HSE06 levels in VASP, 4 runs (96 to 104 atoms): 163 to 307 s each on 16 vCPUs (AMD EPYC, Intel Xeon).", "r²SCAN optical spectrum in VASP, 4 runs (96 to 104 atoms): 685 to 1,038 s each on 16 vCPUs (AMD EPYC).", "r²SCAN response to a field in VASP, with no result, 3 runs: 98 to 11,770 s each on 16 vCPUs (AMD EPYC, Intel Xeon)."]}